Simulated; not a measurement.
{"material": "amorphous SiO₂/largely crystalline HfO₂ with an oxide layer of 50% Al and 50% Y", "family": "dipole layers between amorphous silica and largely crystalline hafnia", "design": {"dopant": "Y", "codopant": "Al", "share": 50}, "added_cations_1e14_per_cm2": {"Al": 3.63, "Y": 3.63}, "method": "Learned potentials made this structure. NEP89 quenched the two films, and PET-MAD relaxed them, and then, with every mass set to 25 u, melted the middle of the stack at 5000 K, held it at 3200 K for 4.5 ps, cooled it to 1400 K in 9 ps and then to 100 K, and relaxed it. r²SCAN at 500 eV (PAW, Γ point, dipole correction) then relaxed it for up to 12 steps, towards 0.12 eV/Å. Atoms tagged 0 stayed where the potentials put them, and those tagged 2 moved as one body. The undoped stacks' and crystalline oxides' values were calculated beforehand in the DFT code, with the same PAW files. A threshold shift is the vacuum step of a blank, which is the same stack with a layer of HfO₂, less this stack's.", "check_against_measurements": "This method missed its check: for six elements, differences between mean shifts were 0.32 V off, where 0.25 was allowed and predicting no change gives 0.44. That supports a large change's direction, and not its size. The other quantities are unchecked. Measured with Al alone, in other stacks: +40 mV for each 10¹⁴/cm² (Suarez-Segovia et al., IEEE Electron Device Letters), and +0.12 V for 0.56 nm of its oxide (Zheng et al., IEEE Transactions on Electron Devices, 2022). Measured with Y alone, in other stacks: −0.14 V for 0.1 nm of its oxide, and −0.22 V for 0.7 nm (Zheng et al., IEEE Transactions on Electron Devices, 2022).", "limits": "There is no silicon channel, gate metal or fixed charge, and the layer was put at the interface by hand. The potentials have no explicit long-range electrostatics. PET-MAD's energies favour large dipoles more than r²SCAN's do, so it probably exaggerates differences between layers. The slab's free faces can set its gap. The melt's height is fixed by an assumed volume for each oxide, which the added thickness mostly repeats.", "note": "This is one small glass. Its step scatters from glass to glass by 0.6 to 1.2 V, depending on the layer, so only the mean of many is a prediction. A state's shares are as the DFT code divides it among the atoms, and another division would give other shares.", "zero_of_the_shifts": "The blank only adds HfO₂ to HfO₂, which should shift nothing, yet its vacuum step lies 0.26 ± 0.05 V from that of the stack with no layer, for an unknown cause. So the zero of these shifts is unsure by about that much, and those from the blank were mostly more negative than the measured ones. This layer's mean shift is negative from the blank and positive from the stack with no layer, so the calculation doesn't show which way it moves a threshold.", "threshold_shift_of_all_cells_V": {"mean": -0.181, "standard_error": 0.07, "cells": 128, "mean_from_the_stack_with_no_layer": 0.084}, "r2SCAN": {"vacuum_step_hafnia_less_silica_eV": -1.838, "slab_gap_eV": 3.972, "highest_filled_state_shares": {"O": 0.95, "Si": 0.03, "Hf": 0.0, "Y": 0.02, "Al": 0.0}, "lowest_empty_state_shares": {"O": 0.4, "Si": 0.0, "Hf": 0.6, "Y": 0.0, "Al": 0.0}, "threshold_shift_V": 1.104, "largest_force_left_eV_per_angstrom": 0.219, "dopants": {"Al": {"effective_coordination_number": 3.96, "oxygen_bond_angstrom": 1.761, "share_of_its_oxygens_on_Si": 0.21, "share_of_its_oxygens_on_Hf": 0.36}, "Y": {"effective_coordination_number": 4.78, "oxygen_bond_angstrom": 2.211, "share_of_its_oxygens_on_Si": 0.41, "share_of_its_oxygens_on_Hf": 0.24}}, "Si_O_Si_bridges": 42, "oxygens_on_one_Si": 12, "O_O_bonds": 0}, "structure_from_the_learned_potentials": {"cell_angstrom": [10.5, 10.5, 29.0], "elements": "O O Si O O O O O O O Si O O O Si Si O O Si Si O O Si Si O O Si O Si Si O Si Si Si Si Si O Si Si O Si O Si O O O O O Si O O O O O O Si O O O O O O O Si O O Si O O O O O O Hf Hf Hf O O O Hf O O O O O Hf O O O Hf Hf Hf O O O Hf O O O O O Hf O O O O O O O Hf O O O O Hf O Hf O O Hf Hf O O O Hf O O O O O Hf O Hf Hf Hf Hf O Hf O O O Hf O Hf O Y O O O O Y Y O O O O Al Y O O Al Al Al O", "tags": "10100010110100101111011010000011100011111111101011110000100000100001011122112221211122111112122221211212212122121111121221112222222111121112222111111111111111111111", "positions_angstrom": [[8.36, 8.534, 10.104], [10.096, 2.97, 6.178], [1.023, 9.616, 11.327], [10.276, 7.886, 8.301], [8.275, 9.634, 7.658], [0.673, 5.413, 7.42], [8.353, 4.932, 10.442], [6.567, 9.819, 5.513], [1.14, 6.276, 9.874], [1.33, 0.399, 12.193], [7.968, 6.648, 6.527], [6.346, 6.428, 13.78], [10.433, 0.871, 7.723], [6.603, 4.826, 8.519], [6.249, 7.205, 12.365], [10.237, 1.318, 6.168], [2.437, 2.65, 13.977], [8.405, 1.247, 13.503], [7.811, 1.563, 12.044], [1.577, 4.978, 10.779], [8.426, 7.992, 5.671], [3.834, 2.407, 11.332], [5.168, 3.218, 11.948], [3.906, 7.888, 8.077], [4.789, 7.874, 12.186], [9.047, 0.356, 5.544], [1.273, 0.52, 8.554], [5.052, 3.951, 6.698], [8.095, 9.594, 6.045], [8.754, 8.41, 8.61], [5.79, 4.066, 10.755], [3.845, 8.773, 11.176], [3.184, 2.673, 9.834], [2.573, 0.771, 6.014], [4.541, 2.48, 7.148], [5.128, 10.182, 6.178], [4.168, 10.27, 11.57], [9.299, 1.112, 14.839], [8.472, 9.171, 11.535], [8.307, 7.462, 16.026], [6.795, 5.14, 10.114], [7.636, 8.209, 12.566], [3.642, 3.904, 18.89], [2.67, 4.197, 9.837], [2.165, 5.198, 12.251], [2.347, 10.496, 7.449], [6.313, 2.121, 12.323], [4.578, 6.407, 7.928], [9.378, 3.715, 10.214], [0.278, 4.005, 10.927], [6.469, 6.51, 10.913], [8.686, 2.445, 10.987], [7.896, 7.128, 8.096], [5.435, 1.147, 6.86], [3.135, 2.264, 6.352], [9.962, 4.317, 7.14], [7.789, 0.094, 11.372], [4.354, 2.448, 8.755], [2.32, 7.533, 7.838], [6.473, 6.124, 6.17], [8.878, 5.3, 6.417], [1.109, 0.936, 5.333], [4.112, 8.402, 9.601], [0.96, 6.769, 8.314], [9.624, 3.639, 8.587], [4.681, 8.892, 7.064], [5.628, 5.337, 7.321], [1.934, 1.737, 9.4], [3.78, 10.468, 5.254], [2.221, 8.506, 11.478], [8.516, 0.686, 16.176], [0.825, 9.959, 9.726], [5.777, 5.761, 21.735], [7.032, 2.259, 23.316], [8.511, 3.885, 17.988], [6.035, 2.233, 19.617], [8.5, 5.763, 21.922], [5.778, 2.26, 21.734], [5.74, 0.51, 23.691], [3.234, 7.285, 18.339], [5.738, 7.516, 23.691], [2.309, 9.176, 18.113], [1.901, 0.564, 19.863], [9.337, 5.77, 18.352], [0.485, 4.012, 23.683], [9.617, 7.511, 22.209], [3.256, 10.072, 15.263], [1.85, 7.429, 19.925], [7.065, 4.174, 19.491], [3.292, 0.571, 18.408], [8.542, 0.536, 18.168], [7.034, 9.258, 23.316], [7.398, 9.344, 18.047], [3.253, 2.262, 21.931], [5.781, 9.256, 21.733], [9.615, 4.011, 22.208], [0.486, 0.511, 23.684], [9.859, 7.592, 19.992], [8.502, 9.26, 21.923], [4.613, 3.912, 20.198], [6.022, 8.861, 15.291], [4.364, 7.514, 22.221], [9.865, 2.314, 18.036], [8.182, 7.509, 23.74], [2.927, 4.011, 23.743], [7.272, 2.164, 18.052], [5.739, 4.014, 23.692], [10.054, 9.247, 17.939], [8.18, 4.011, 23.735], [1.777, 9.26, 23.316], [10.057, 3.981, 20.075], [0.485, 7.511, 23.684], [1.606, 6.215, 17.761], [0.102, 4.649, 16.275], [6.01, 5.919, 19.542], [4.825, 9.868, 17.8], [0.608, 2.202, 19.607], [0.528, 5.755, 21.727], [7.178, 7.562, 19.859], [1.778, 5.759, 23.315], [7.034, 5.761, 23.316], [4.609, 7.588, 19.88], [4.632, 0.563, 20.063], [7.154, 0.523, 19.891], [9.616, 0.512, 22.21], [3.25, 9.264, 21.931], [2.926, 0.512, 23.746], [3.251, 5.763, 21.929], [0.525, 2.259, 21.729], [8.182, 0.51, 23.738], [4.366, 0.512, 22.222], [9.867, 0.5, 19.975], [8.48, 7.623, 18.145], [0.776, 9.213, 19.622], [6.035, 9.357, 19.558], [4.367, 4.014, 22.219], [2.053, 3.76, 19.149], [6.34, 7.026, 15.698], [7.913, 4.261, 16.198], [0.527, 9.256, 21.728], [8.498, 2.26, 21.922], [1.779, 2.261, 23.315], [2.925, 7.511, 23.744], [0.482, 5.857, 19.544], [6.654, 6.448, 17.705], [9.459, 7.505, 14.13], [0.003, 0.038, 14.716], [4.268, 2.519, 18.233], [2.472, 4.964, 15.19], [9.918, 2.633, 14.927], [1.423, 2.913, 15.823], [3.133, 0.749, 13.159], [4.208, 7.53, 16.571], [1.846, 1.287, 17.237], [4.631, 4.043, 13.193], [0.797, 7.521, 15.373], [9.281, 4.318, 15.115], [1.22, 9.556, 16.112], [10.057, 8.987, 11.976], [4.15, 5.356, 18.348], [1.272, 5.949, 16.008], [2.935, 4.333, 13.581], [4.553, 9.238, 16.1], [9.392, 5.506, 13.891]]}, "structure_after_r2SCAN": {"cell_angstrom": [10.5, 10.5, 29.0], "elements": "O O Si O O O O O O O Si O O O Si Si O O Si Si O O Si Si O O Si O Si Si O Si Si Si Si Si O Si Si O Si O Si O O O O O Si O O O O O O Si O O O O O O O Si O O Si O O O O O O Hf Hf Hf O O O Hf O O O O O Hf O O O Hf Hf Hf O O O Hf O O O O O Hf O O O O O O O Hf O O O O Hf O Hf O O Hf Hf O O O Hf O O O O O Hf O Hf Hf Hf Hf O Hf O O O Hf O Hf O Y O O O O Y Y O O O O Al Y O O Al Al Al O", "tags": "10100010110100101111011010000011100011111111101011110000100000100001011122112221211122111112122221211212212122121111121221112222222111121112222111111111111111111111", "positions_angstrom": [[8.346, 8.528, 10.094], [10.096, 2.97, 6.178], [0.952, 9.717, 11.337], [10.276, 7.886, 8.301], [8.275, 9.634, 7.658], [0.673, 5.413, 7.42], [8.411, 5.111, 10.374], [6.567, 9.819, 5.513], [1.121, 6.32, 9.867], [1.252, 0.442, 12.286], [7.968, 6.648, 6.527], [6.255, 6.665, 13.693], [10.433, 0.871, 7.723], [6.603, 4.826, 8.519], [6.159, 7.383, 12.252], [10.237, 1.318, 6.168], [2.313, 2.932, 13.823], [8.569, 1.13, 13.234], [7.795, 1.652, 11.914], [1.596, 5.035, 10.734], [8.426, 7.992, 5.671], [3.877, 2.545, 11.303], [5.217, 3.327, 11.954], [3.906, 7.888, 8.077], [4.684, 7.998, 12.113], [9.047, 0.356, 5.544], [1.273, 0.52, 8.554], [5.052, 3.951, 6.698], [8.095, 9.594, 6.045], [8.754, 8.41, 8.61], [5.897, 4.163, 10.798], [3.71, 8.868, 11.127], [3.18, 2.713, 9.803], [2.573, 0.771, 6.014], [4.541, 2.48, 7.148], [5.128, 10.182, 6.178], [3.974, 10.392, 11.453], [9.209, 1.601, 14.638], [8.346, 9.364, 11.411], [8.294, 8.04, 15.742], [6.834, 5.254, 10.084], [7.46, 8.478, 12.452], [3.654, 4.564, 18.568], [2.64, 4.225, 9.761], [2.265, 5.347, 12.139], [2.347, 10.496, 7.449], [6.331, 2.192, 12.354], [4.578, 6.407, 7.928], [9.392, 3.843, 10.193], [0.294, 4.073, 10.936], [6.426, 6.635, 10.838], [8.643, 2.616, 10.949], [7.896, 7.128, 8.096], [5.435, 1.147, 6.86], [3.135, 2.264, 6.352], [9.962, 4.317, 7.14], [7.687, 0.269, 11.085], [4.354, 2.448, 8.755], [2.32, 7.533, 7.838], [6.473, 6.124, 6.17], [8.878, 5.3, 6.417], [1.109, 0.936, 5.333], [4.04, 8.451, 9.584], [0.96, 6.769, 8.314], [9.624, 3.639, 8.587], [4.681, 8.892, 7.064], [5.628, 5.337, 7.321], [1.949, 1.732, 9.418], [3.78, 10.468, 5.254], [2.1, 8.562, 11.463], [8.348, 1.142, 15.886], [0.764, 10.02, 9.741], [5.804, 6.426, 21.392], [7.059, 2.924, 22.973], [8.524, 4.554, 17.645], [6.056, 2.916, 19.273], [8.527, 6.428, 21.578], [5.805, 2.925, 21.391], [5.767, 1.175, 23.348], [3.228, 7.882, 18.038], [5.765, 8.181, 23.347], [2.302, 9.827, 17.773], [1.945, 1.134, 19.627], [9.365, 6.416, 18.026], [0.512, 4.677, 23.34], [9.643, 8.176, 21.866], [3.197, 10.649, 15.157], [1.859, 8.062, 19.588], [7.105, 4.832, 19.168], [3.308, 1.198, 18.156], [8.514, 1.194, 17.877], [7.061, 9.923, 22.973], [7.428, 9.966, 17.779], [3.279, 2.927, 21.587], [5.807, 9.921, 21.39], [9.642, 4.676, 21.865], [0.513, 1.176, 23.34], [9.87, 8.241, 19.674], [8.529, 9.925, 21.579], [4.659, 4.619, 19.861], [5.978, 9.392, 14.955], [4.391, 8.179, 21.878], [9.839, 2.936, 17.62], [8.208, 8.174, 23.396], [2.954, 4.676, 23.4], [7.283, 2.827, 17.712], [5.766, 4.679, 23.348], [10.092, 9.81, 17.58], [8.206, 4.676, 23.392], [1.804, 9.925, 22.973], [10.078, 4.592, 19.69], [0.512, 8.176, 23.34], [1.577, 6.818, 17.418], [-0.094, 5.151, 15.915], [6.012, 6.554, 19.251], [4.852, 10.475, 17.515], [0.685, 2.821, 19.16], [0.555, 6.42, 21.384], [7.192, 8.19, 19.588], [1.805, 6.424, 22.972], [7.06, 6.426, 22.973], [4.61, 8.234, 19.557], [4.647, 1.217, 19.736], [7.153, 1.192, 19.556], [9.642, 1.177, 21.867], [3.277, 9.929, 21.587], [2.953, 1.177, 23.402], [3.278, 6.428, 21.586], [0.552, 2.924, 21.385], [8.208, 1.175, 23.395], [4.393, 1.177, 21.878], [9.9, 1.148, 19.588], [8.493, 8.258, 17.858], [0.784, 9.845, 19.292], [6.054, 9.983, 19.244], [4.393, 4.679, 21.876], [2.088, 4.525, 18.95], [6.313, 7.571, 15.474], [7.741, 5.014, 15.937], [0.554, 9.922, 21.385], [8.525, 2.925, 21.579], [1.806, 2.926, 22.972], [2.951, 8.176, 23.4], [0.498, 6.459, 19.215], [6.635, 7.13, 17.45], [9.39, 7.867, 13.851], [0.23, 1.057, 14.912], [4.302, 3.168, 17.964], [2.394, 5.258, 15.037], [9.463, 3.2, 14.504], [1.073, 3.236, 15.52], [3.094, 1.06, 13.04], [4.181, 8.13, 16.279], [1.818, 2.29, 17.367], [4.664, 4.125, 13.208], [0.776, 7.911, 15.002], [9.023, 4.875, 14.768], [1.171, 9.887, 15.826], [9.919, 9.207, 11.939], [4.163, 6.002, 17.998], [1.216, 6.346, 15.722], [2.971, 4.544, 13.517], [4.578, 9.82, 15.852], [9.223, 5.93, 13.456]]}, "run_times": ["melt and quench of 2 cells with the learned potential PET-MAD, 64 runs (164 atoms): 1,967 to 5,320 s each on 4 vCPUs (AMD EPYC, Intel Xeon).", "r²SCAN relaxation, 128 runs (164 atoms): 101 to 835 s each on 16 vCPUs (AMD EPYC, Intel Xeon).", "HSE06 single point, 4 runs (164 atoms): 487 to 615 s each on 16 vCPUs (AMD EPYC)."]}